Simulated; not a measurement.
{"formula": "Cd2(OH)3Cl", "space_group": "Pnma", "property": "electronic permittivity and Born charges", "method": {"name": "HSE06 perturbation theory, with the ions held, on the structure from r²SCAN", "program": "dft", "known_error": "In our tests of HSE06 on 19 crystals without moments, the electronic permittivity was typically 2% from the measured one, and at worst 35% too low, but no tested crystal was molecular or hydrogen-bonded."}, "notes": ["The indices and the reflectance, at normal incidence, hold well below the gap and above the vibrations, and the polarisability is by Clausius and Mossotti's relation. A single permittivity is a mean over directions, and the single index and the reflectance follow from the mean electronic permittivity. The principal indices are listed lowest first, and the birefringence is their spread.", "Tensors have x along a and y in the plane of a and b, and a Born tensor is that of the atom at its site's listed position, with a row for each direction of the field. An element's sites are numbered in the structure's order.", "The structure's stability wasn't tested in HSE06.", "The remaining notes are on the crystal's structure and ground state.", "The gap in r²SCAN is typically 20 to 30% too narrow, by our tests."], "structure": {"cell": {"a": 6.806, "b": 7.456, "c": 9.932}, "sites": [["Cd", "4a", 0, 0, 0], ["Cd", "4c", 0.1861, 0.25, 0.2632], ["O", "4c", 0.1803, 0.25, 0.0278], ["O", "8d", 0.061, 0.5526, 0.7812], ["H", "4c", 0.3092, 0.25, 0.9873], ["H", "8d", 0.079, 0.0487, 0.7219], ["Cl", "4c", 0.1908, 0.25, 0.5394]], "relaxed_in": "r²SCAN", "starting_structure": "a calculated one from the Materials Project"}, "values": {"electronic_permittivity": 2.78, "refractive_index": 1.67, "principal_refractive_indices": [1.66, 1.669, 1.675], "birefringence": 0.014, "reflectance_below_the_gap": 0.063, "electronic_polarisability_Å3_per_formula_unit": 11.2, "electronic_permittivity_tensor": [[2.78, 0, 0], [0, 2.76, 0], [0, 0, 2.8]], "born_charges_e": [{"site": "Cd1", "mean": 2.28, "tensor": [[2.03, -0.09, -0.08], [-0.05, 2.55, 0.42], [-0.01, 0.39, 2.26]]}, {"site": "Cd2", "mean": 2.24, "tensor": [[2.5, 0, 0.36], [0, 1.93, 0], [0.36, 0, 2.29]]}, {"site": "O1", "mean": -1.46, "tensor": [[-1.37, 0, -0.05], [0, -1.62, 0], [-0.15, 0, -1.38]]}, {"site": "O2", "mean": -1.47, "tensor": [[-1.5, 0.01, 0.09], [-0.02, -1.38, 0.11], [0.09, 0.06, -1.53]]}, {"site": "H1", "mean": 0.36, "tensor": [[0.55, 0, -0.04], [0, 0.26, 0], [0.02, 0, 0.28]]}, {"site": "H2", "mean": 0.39, "tensor": [[0.29, 0.09, -0.12], [0.06, 0.4, -0.17], [-0.12, -0.2, 0.46]]}, {"site": "Cl", "mean": -1.26, "tensor": [[-1.28, 0, 0.12], [0, -1.17, 0], [0.12, 0, -1.32]]}]}, "ground_state": {"method": "r²SCAN", "program": "dft", "energy_above_hull_meV_per_atom": 0, "magnetic_order": "none"}, "run_times": {"this_property": ["HSE06 single point (36 atoms, 12 k-points): 25 s on 16 vCPUs (Intel Xeon).", "HSE06 DFPT permittivity and Born charges with their ground state (36 atoms, 12 k-points, further k-points of its own for the field's response): 2.6 min on 32 vCPUs (Intel Xeon).", "Together these used 91 vCPU-minutes."]}}